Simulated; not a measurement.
{"title": "In(CH₃)₃(g) → In(CH₃)₂* + CH₃*, at two top atoms that face each other across a trough (bare In and bare N) on InN(10-10)", "sort": "dissociative adsorption", "process": "epitaxy on InN from the vapour, or its doping, pretreatment or contamination", "equation": "In(CH₃)₃(g) → In(CH₃)₂* + CH₃*", "surface": "InN(10-10): the unreconstructed m-plane. It is clean. The site is two top atoms that face each other across a trough (In and N), which are bare. In the equation, * marks a group on the surface.", "molecules": ["trimethylindium"], "series": [{"series": "dissociative adsorption, as the crystal changes (reaction: In(CH₃)₃(g) → In(CH₃)₂* + CH₃*; face: (10-10); cover of the other sites: none; site: two top atoms that face each other across a trough)", "what_changes": "the crystal", "here": "InN, at two top atoms that face each other across a trough (bare In and bare N)"}, {"series": "dissociative adsorption, as the site changes (reaction: In(CH₃)₃(g) → In(CH₃)₂* + CH₃*; crystal: InN; face: (10-10); cover of the other sites: none)", "what_changes": "the site", "here": "at two top atoms that face each other across a trough (bare In and bare N)"}, {"series": "dissociative adsorption, as the reaction changes (crystal: InN; face: (10-10); cover of the other sites: none; at two top atoms that face each other across a trough (bare In and bare N))", "what_changes": "the reaction", "here": "In(CH₃)₃(g) → In(CH₃)₂* + CH₃*"}], "method": {"slab": "The slab has 6 atomic layers, and was built at the bulk's r²SCAN+rVV10 lattice constants. Its lowest two layers are held, as is the underside's ending of H. The top's reconstruction and cover were chosen, and weren't tested against others. For this record DFT relaxed all but the 48 held atoms of the slab's 112 (In₄₈N₄₈H₁₆), in a periodic cell of 14.15 by 11.41 Å at 90° (1.61 nm²) that is 25 Å high.", "dft": "Plane-wave PAW DFT in our DFT code, with a cutoff of 510 eV (around which the plane waves fade out), a 2×2 mesh of k-points shifted from Γ by 0.5 and 0.5 of a step, Gaussian smearing of 0.02 eV and a dipole correction. Each gas is one molecule in a box, at the same cutoff. Structures were converged on r²SCAN+rVV10's own forces, to 0.03 eV/Å unless a doubt says otherwise, by our optimiser, in which a learned potential only chooses the next point. Each energy is then a single point with a search for lower electronic states, magnetic ones included. The values in HSE06-D3(BJ), rev-vdW-DF2 and RPBE are such single points on r²SCAN+rVV10's structures, and not those methods' own minima or saddles. RPBE has no dispersion term, so can put a state that dispersion binds, as it does a large adsorbed molecule, far too high.", "search": "Paths were searched with the potential PET-MAD (PET-MAD-S 1.6, learned from r²SCAN without spin), with D3(BJ) added. From 2 choices of reacting atoms it relaxed 108 poses with the bonds half made, tried to climb from 16 of them to saddles, and drove the bonds from 10 other starts, and found 8 paths, repeats included. The choices were of these sorts: In(CH₃)₂ goes to the In atom and CH₃ to the N atom; In(CH₃)₂ goes to the N atom and CH₃ to the In atom. 2 of the lowest paths were then tried in DFT. The record gives one that runs downhill from the gas if there is one, and otherwise the lowest, preferring those without side reactions. A lower path, or another reaction altogether, may exist. Any barrier between the gas and the path's start wasn't searched for in DFT. For the product, DFT also began from a like step's form, with this step's elements put in and relaxed on a learned potential.", "warnings": "The optimiser's points go through the program's interface for dynamics, which can warn of a trajectory's energy whenever the search jumps to an unrelated structure. A real change of electronic state at a given structure shows against its single point, and is then listed as a doubt."}, "known_errors": ["This sort of step missed our check against measurements. Against 3 measured activation energies of hydrides' and HCl's sticking on Si(001) and Ge(001), with zero-point terms added and the lowest of our mechanisms for each, r²SCAN+rVV10 was off by 0.33 eV on average (98% of their mean size), and too low in each. On the same structures the error was 0.26 eV (77%) in HSE06-D3(BJ), 0.21 eV (62%) in rev-vdW-DF2, 0.19 eV (57%) in RPBE. An apparent activation energy of sticking is only a rough measure of the saddle's energy from the gas.", "In 94 random steps of this kind, a second search with two to four times the tries found a path more than 0.1 eV lower, or one with no barrier, in 6, where barriers averaged 1.0 eV. Six slower ones hadn't ended, and neither search can find a mechanism that wasn't among its routes.", "On our structures, mostly of non-metals, VASP's single points repeated 133 of r²SCAN+rVV10's barriers to 0.008 eV on average (1% of their mean size), and 159 reaction energies to 0.012 eV (1%). A finer k-mesh moved such values by under 0.01 eV on average (under 1%), and by 0.17 eV at most.", "Energies are electronic ones, extrapolated to no smearing, with no zero-point, thermal or entropy terms and no spin–orbit coupling. They hold for this slab and coverage, and the slab's size wasn't varied for this case."], "reacting_bonds": {"site_and_mechanism": "In(CH₃)₂ goes to the N atom and CH₃ to the In atom", "bonds_to_form": ["In113–N14", "C114–In2"], "bonds_to_break": ["In113–C114"]}, "outcome": "No barrier was found along this path. DFT followed it downhill to the reacted state. It starts 0.38 eV below the reactants apart, with the gas's nearest atom 3.9 Å from one of the surface's. That took a rough scan of the bonds' lengths out of a shallow minimum, which rose by no more than 0.02 eV. The gas can also stay whole, as the adsorbed complex, and the barrier from that is unknown.", "values": [{"quantity": "barrier from the path's start to its end", "definition": "No saddle was found, in r²SCAN+rVV10. The other methods didn't test that.", "eV": {"r²SCAN+rVV10": 0.0}}, {"quantity": "adsorption energy", "definition": "The energy of the adsorbed complex less that of the reactants apart. It's negative where the gas binds, before it reacts. Only places near the reacting sites were searched.", "eV": {"r²SCAN+rVV10": -2.04, "HSE06-D3(BJ)": -2.1, "rev-vdW-DF2": -1.62, "RPBE": -0.46}, "agreement": "The slab's 3 methods with dispersion agree on the sign, and span 0.48 eV, or 24% of r²SCAN+rVV10's value. RPBE, without dispersion, has the same sign as r²SCAN+rVV10."}, {"quantity": "reaction energy", "definition": "The energy of the path's end less that of the reactants apart. It's negative where the step releases energy. The product is the minimum in which this path ends, and may not be the lowest.", "eV": {"r²SCAN+rVV10": -2.23, "HSE06-D3(BJ)": -2.34, "rev-vdW-DF2": -1.9, "RPBE": -0.91}, "agreement": "The slab's 3 methods with dispersion agree on the sign, and span 0.44 eV, or 20% of r²SCAN+rVV10's value. RPBE, without dispersion, has the same sign as r²SCAN+rVV10."}, {"quantity": "reaction energy to the lowest product found", "definition": "The same equation's energy, to the lowest product found, which DFT relaxed from a form that this or a like step had reached. This case's series take this value. Its route or site, before it relaxed: In(CH₃)₂ goes to the N atom and CH₃ to the In atom. In it In2 is bonded to N6, C114, N22 and N23; N14 is bonded to In10, In19, In18 and In113; In113 is bonded to C118, C122, N15 and N14; C114 is bonded to H115, H116, H117 and In2.", "eV": {"r²SCAN+rVV10": -2.54, "HSE06-D3(BJ)": -2.59, "rev-vdW-DF2": -2.13, "RPBE": -1.04}, "agreement": "The slab's 3 methods with dispersion agree on the sign, and span 0.46 eV, or 18% of r²SCAN+rVV10's value. RPBE, without dispersion, has the same sign as r²SCAN+rVV10."}], "states": {"about": "All of these are r²SCAN+rVV10's, unless a key names another method. An atom's number is its place in the cell, and a bonded neighbour is any atom within about 1.3 times the sum of the covalent radii, which at a saddle can be a mere contact. Energies count from the surface before the step, with any arriving gas far away. Stiff vibrations are the harmonic ones above 1300 cm⁻¹, of the atoms around the reacting bonds alone. A slab's gap and edges are those of the whole thin slab at its k-points, surface states and underside included, so they aren't the material's own. Those points omit Γ, so they can overstate even the slab's gap, and serve only to compare states. Where a molecule has no bound empty level, its LUMO is a state of its box. The dipole is the whole cell's, and is positive where its positive end is on top.", "in_order": [{"state": "the surface before the step", "is": "a minimum", "bonded_neighbours_Å": {"In2": "N6 2.04, N23 2.12, N22 2.12", "N14": "In10 2.04, In18 2.11, In19 2.11"}, "bader_charges_e": {"In2": 1.42, "N14": -1.45}, "gap_eV": {"r²SCAN+rVV10": 1.18, "HSE06-D3(BJ)": 1.8}, "band_edges_from_the_vacuum_eV": {"r²SCAN+rVV10": {"highest_filled": -5.43, "lowest_empty": -4.24}, "HSE06-D3(BJ)": {"highest_filled": -5.75, "lowest_empty": -3.95}}, "dipole_e_Å": 0.51}, {"state": "the arriving gas", "is": "a molecule of InC₃H₉", "lengths_Å": {"In113–C114": 2.17}, "stiff_vibrations_per_cm": [1450, 1454, 3031, 3106, 3128], "bonded_neighbours_Å": {"In113": "C122 2.17, C118 2.17, C114 2.17", "C114": "H116 1.09, H117 1.09, H115 1.09, In113 2.17"}, "bader_charges_e": {"In113": 1.23, "C114": -0.38}, "homo_lumo_gap_eV": {"r²SCAN+rVV10": 4.76, "HSE06-D3(BJ)": 5.4}}, {"state": "the adsorbed complex", "is": "a minimum off the path, the lowest that was found with the gas whole, which may lie at another site", "energy_eV": -2.04, "lengths_Å": {"In113–C114": 2.18, "In113–N14": 2.26, "In113–In2": 3.46}, "stiff_vibrations_per_cm": [1445, 1460, 3000, 3069, 3111], "bonded_neighbours_Å": {"In2": "N6 2.05, N23 2.13, N22 2.13, In113 3.46", "N14": "In10 2.08, In19 2.15, In18 2.15, In113 2.26", "In113": "C114 2.18, C122 2.25, C118 2.25, N14 2.26, In2 3.46", "C114": "H115 1.09, H117 1.09, H116 1.09, In113 2.18"}, "bader_charges_e": {"In2": 1.47, "N14": -1.52, "In113": 1.29, "C114": -0.37, "sum over the atoms from the gas": -0.09}, "gap_eV": {"r²SCAN+rVV10": 1.14, "HSE06-D3(BJ)": 1.77}, "dipole_e_Å": 0.49, "other_bonds_since_the_reactants": "In2–In113 formed"}, {"state": "the path's start", "is": "no minimum, but the point from which DFT's free relaxation began, as the potential's search placed it", "energy_eV": -0.38, "lengths_Å": {"In113–N14": 3.9, "C114–In2": 4.41, "In113–C114": 2.17}}, {"state": "the path's end", "is": "a minimum", "energy_eV": -2.23, "lengths_Å": {"In113–N14": 2.18, "C114–In2": 2.2, "In113–C114": 2.84}, "stiff_vibrations_per_cm": [1467, 1483, 2970, 3063, 3115], "bonded_neighbours_Å": {"In2": "N6 2.09, N23 2.22, N22 2.22, C114 2.20", "N14": "In10 2.11, In113 2.18, In18 2.19, In19 2.19", "In113": "C118 2.16, C122 2.16, N14 2.18", "C114": "H115 1.09, H117 1.10, H116 1.10, In2 2.20"}, "bader_charges_e": {"In2": 1.48, "N14": -1.52, "In113": 1.3, "C114": -0.39, "sum over the atoms from the gas": 0.12}, "gap_eV": {"r²SCAN+rVV10": 0.93, "HSE06-D3(BJ)": 1.54}, "dipole_e_Å": 0.75}]}, "structures": {"about": "Positions in Å of the reacting groups and the atoms that hold them, with the vacuum along +z. The slab is periodic in its plane, so two bonded atoms may be printed a cell apart. The minima and saddles are r²SCAN+rVV10's.", "the path's start": "In2 5.31 3.00 14.58; N6 5.31 5.03 14.83; In10 5.31 -2.71 14.57; N14 5.31 -0.69 14.91; In18 3.55 -0.04 13.91; In19 7.06 -0.04 13.91; N22 3.55 2.11 13.80; N23 7.07 2.11 13.80; In113 5.31 -0.70 18.81; C114 5.31 1.47 18.72; H115 5.30 1.85 19.74; H116 6.20 1.86 18.23; H117 4.42 1.86 18.22; C118 7.16 -1.77 19.19; H119 7.28 -1.80 20.28; H120 7.13 -2.80 18.85; H121 8.03 -1.27 18.77; C122 3.45 -1.78 19.14; H123 2.58 -1.28 18.70; H124 3.49 -2.81 18.78; H125 3.30 -1.82 20.22", "the path's end": "In2 5.31 2.98 14.96; N6 5.31 5.07 14.79; In10 5.31 -2.86 14.45; N14 5.31 -0.80 14.90; In18 3.53 0.00 13.88; In19 7.08 0.00 13.88; N22 3.60 2.14 13.81; N23 7.02 2.14 13.81; In113 5.31 -0.81 17.08; C114 5.31 2.02 16.93; H115 5.31 2.73 17.77; H116 6.22 1.43 17.01; H117 4.39 1.43 17.00; C118 7.28 -1.17 17.88; H119 7.34 -0.82 18.91; H120 7.47 -2.25 17.87; H121 8.03 -0.68 17.26; C122 3.34 -1.17 17.88; H123 2.59 -0.68 17.26; H124 3.14 -2.24 17.87; H125 3.27 -0.82 18.91"}, "run_times": ["relaxations with the learned potential PET-MAD and D3(BJ) (112 atoms): 45 s on 8 vCPUs (AMD EPYC).", "search for the step's paths with the learned potential PET-MAD and D3(BJ) (125 atoms): 3,529 s on 16 vCPUs (AMD EPYC).", "r²SCAN+rVV10 relaxation in our DFT code, with the learned potential PET-MAD choosing the steps, 4 runs (112 to 125 atoms): 50 to 292 s each on 16 vCPUs (AMD EPYC, AMD EPYC 9755).", "r²SCAN+rVV10 single point in our DFT code, with a search for lower electronic states, 6 runs (112 to 125 atoms): 121 to 415 s each on 16 vCPUs (AMD EPYC, AMD EPYC 9755, Intel Xeon 6975P-C).", "r²SCAN+rVV10 relaxation of a molecule in our DFT code, with the learned potential PET-MAD choosing the steps (13 atoms): 17 s on 8 vCPUs (AMD EPYC).", "r²SCAN+rVV10 single point of a molecule in our DFT code, with a search for lower electronic states (13 atoms): 26 s on 8 vCPUs (AMD EPYC).", "r²SCAN+rVV10 search for saddles and their ends in our DFT code, with the learned potential PET-MAD choosing the steps (125 atoms): 2,773 s on 16 vCPUs (AMD EPYC).", "rev-vdW-DF2 single point in our DFT code, with a search for lower electronic states, 2 runs (112 to 125 atoms): 107 to 382 s each on 16 vCPUs (AMD EPYC, AMD EPYC 9755).", "RPBE single point in our DFT code, with a search for lower electronic states, 2 runs (112 to 125 atoms): 62 to 344 s each on 16 vCPUs (AMD EPYC, AMD EPYC 9755).", "HSE06-D3(BJ) single point in our DFT code, with a search for lower electronic states (125 atoms): 28 s on one H100.", "rev-vdW-DF2 single point of a molecule in our DFT code, with a search for lower electronic states (13 atoms): 21 s on 8 vCPUs (AMD EPYC).", "RPBE single point of a molecule in our DFT code, with a search for lower electronic states (13 atoms): 12 s on 8 vCPUs (AMD EPYC).", "HSE06-D3(BJ) single point of a molecule in our DFT code, with a search for lower electronic states (13 atoms): 28 s on 8 vCPUs (AMD EPYC).", "HSE06-D3(BJ) single point in our DFT code, with a search for lower electronic states (112 atoms): 29 s on one H200.", "rev-vdW-DF2 single points on 2 structures in our DFT code, with a search for lower electronic states (125 atoms): 580 s on 16 vCPUs (AMD EPYC 9755).", "RPBE single points on 2 structures in our DFT code, with a search for lower electronic states (125 atoms): 433 s on 16 vCPUs (AMD EPYC).", "HSE06-D3(BJ) single points on 2 structures in our DFT code, with a search for lower electronic states (125 atoms): 54 s on one H100.", "r²SCAN+rVV10 force constants by finite differences in our DFT code, 3 runs (112 to 125 atoms): 1,389 to 2,085 s each on 16 vCPUs (AMD EPYC, Intel Xeon).", "r²SCAN+rVV10 force constants by finite differences in our DFT code (13 atoms): 245 s on 8 vCPUs (AMD EPYC)."]}